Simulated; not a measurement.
{"formula": "BeGa2Te4", "space_group": "I-4", "property": "band gap", "method": {"name": "HSE06, without phonons or spin–orbit coupling, but for the values that name the coupling", "program": "dft", "known_error": "In our tests on 150 semiconductors to which it gave 1 to 4 eV, HSE06 missed the measured gap by 0.3 eV on average, and was up to about 1 eV too narrow in ionic ones."}, "notes": ["HSE06's band edges were sought on its k-mesh, at points where the ground state's bands lie at or near their edges, and where its own levels pointed to a narrower gap. So a place that symmetry doesn't fix is usually taken from those bands, and is only rough.", "The change that spin–orbit coupling makes to the gap is from HSE06 made self-consistent with it.", "In our tests on 16 gaps under 4 eV, HSE06 with the coupling was 0.2 eV narrower than measured on average, and it can be 1 eV narrower in an ionic crystal.", "Coordinates of k are in the reciprocal axes of the conventional cell."], "values": {"band_gap_eV": 1.58, "gap_type": "indirect", "valence_top_at": "Γ", "conduction_bottom_at": "near k = (0, 0, 0.93)", "least_direct_gap_eV": 1.89, "least_direct_gap_at": "Γ", "band_gap_with_spin_orbit_eV": 1.28, "least_direct_gap_with_spin_orbit_eV": 1.57}, "structure": {"cell": {"a": 5.818, "c": 11.711}, "sites": [["Be", "2a", 0, 0, 0], ["Ga", "2b", 0, 0, 0.5], ["Ga", "2c", 0, 0.5, 0.25], ["Te", "8g", 0.2196, 0.2551, 0.8719]], "relaxed_in": "r²SCAN+rVV10", "starting_structure": "a calculated one, made by putting other elements into a structure from the Materials Project or the Crystallography Open Database and relaxing it with the learned potential PET-OMat"}, "ground_state": {"method": "r²SCAN+rVV10", "program": "dft", "energy_above_hull_meV_per_atom": 0, "band_gap_eV": 1.16, "band_gap_with_spin_orbit_eV": 0.89, "magnetic_order": "none"}, "run_times": {"this_property": ["HSE06 single point with band energies, 2 runs (7 atoms): 8 s (16 k-points, bands at 1 k-point) and 20 s (75 k-points, bands at 5 k-points) on 16 vCPUs.", "HSE06+SOC single point with band energies (7 atoms, 16 k-points, bands at 1 k-point): 37 s on 16 vCPUs (AMD EPYC).", "Together these used 17 vCPU-minutes."]}}